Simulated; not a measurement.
{"formula": "HfFeRuGa", "space_group": "I-4m2", "property": "Mössbauer parameters", "of": {"nucleus": "99Ru"}, "method": {"name": "r²SCAN", "program": "dft", "known_error": "In our tests its isomer shifts missed 11 measured ones by 0.06 mm/s on average, of a range of 1.9."}, "notes": ["The parameters are for atoms at rest. Velocities are for the γ ray of 89.4 keV. The coupling is eQVzz, for the excited level's tabulated quadrupole moment Q of +231 mb (Stone, IAEA, INDC(NDS)-0833, 2021).", "The hyperfine field rests on the calculated magnetic order, leaves out its orbital and dipolar parts, which can be as large, and isn't given as a value. In our tests on two oxides, with parallel spins, it was 0.9 and 2.9 times the measured one.", "The isomer shift is against Ru metal, from the density at the nucleus by a straight line that is fitted to the measured shifts of 11 sites. Four of those are complex ions, which we calculated in salts of our own choice. We haven't compared this nucleus's calculated couplings with measured ones.", "Spin–orbit coupling is left out, which can move the gradients at and beside Hf. In our tests it moved some heavy elements' by next to nothing, and Bi's in Bi₂Se₃ by over half.", "The gradients are those of the magnetic state, whose order, uneven filling of the orbitals or slight distortion can give a site a gradient or an asymmetry that the structure's symmetry forbids.", "The remaining notes are on the crystal's structure and ground state.", "r²SCAN puts the magnetic metals Cr, Fe and Co too low in energy beside many of their compounds, so one that has been made can seem unstable, most of all where that element is among its competing phases.", "r²SCAN can give a metal moments that are too large, or that the real one lacks, and can choose the wrong order."], "values": {"sites": {"Ru": {"isomer_shift_mm_per_s": -0.31, "quadrupole_coupling_mm_per_s": 0.02, "Vzz_1e21_V_per_m2": 0.25, "asymmetry": 0, "Vzz_axis": "along c", "contact_hyperfine_field_T": null}}}, "structure": {"cell": {"a": 4.291, "c": 6.39}, "sites": [["Hf", "2a", 0, 0, 0], ["Fe", "2c", 0, 0.5, 0.25], ["Ru", "2d", 0, 0.5, 0.75], ["Ga", "2b", 0, 0, 0.5]], "relaxed_in": "r²SCAN", "starting_structure": "a calculated one from the Open Quantum Materials Database"}, "ground_state": {"method": "r²SCAN", "program": "dft", "energy_above_hull_meV_per_atom": 169, "magnetic_order": "antiferromagnetic"}, "notes_on_the_results": {"notes": ["At Ru the calculation gives a contact hyperfine field of zero.", "By Löwdin's projections, Ru's d orbitals hold 7.49 electrons, and dxy + dx²−y² − (dxz + dyz)/2 − dz² is −0.04, with z along the axis of Vzz. These counts move charge from anions to cations, so they compare only between sites with like neighbours, and to about 0.03 electron. A positive imbalance makes Vzz more positive, but uneven p orbitals, which aren't counted, often outweigh it.", "The remaining notes are on the crystal's structure and ground state.", "The crystal's relaxation began in space group F-43m with 4 atoms in the primitive cell, and didn't keep that symmetry."]}, "run_times": {"this_property": ["r²SCAN single point with electric field gradients, 2 runs (16 atoms, spin-polarised): 2.3 min (864 k-points) and 2.9 min (392 k-points) on 16 vCPUs.", "r²SCAN single point (16 atoms, 1,024 k-points, spin-polarised): 3.1 min on 16 vCPUs (AMD EPYC).", "Together these used 2.2 vCPU-hours."]}}